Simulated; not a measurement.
{"formula": "Tb3NiSi2", "space_group": "Pnma", "property": "orbital make-up of the electronic states", "method": {"name": "r²SCAN, with Löwdin's projections of the states", "program": "our DFT code", "known_error": "In our tests on 61 crystals, our DFT code and VASP agreed within 0.05 eV on a centre and 1 point on a share nine times in ten, but another choice of orbitals often changes a share by 10 to 60% of itself, and typically moves a centre by 0.1 eV, or by 0.3 for an early metal's d and 0.7 for a metal's p."}, "notes": ["Our DFT code projects the states on free atoms' orbitals, made orthogonal by Löwdin's method, and our own script averages over energy, so counts and shares are approximate.", "A shell's centre is the mean energy of the middle 80% of its filled states, over all its element's atoms, and its marks are the means around their 10% and 90% points. Its count includes its share of the bonds, so a formally empty shell has one too.", "Energies are from the Fermi level, and states are counted down to −12 eV, or −17 for Tb 5d and Si 3p. A shell may have gaps between its marks, so its centre is a mean and needn't be a level. Weight in a distant band can pull a mark far out, and the centre too.", "Densities of states are of both spins, and are converged to about 5%, except beside narrow peaks and in dips. Those at the Fermi level are averaged over about 0.1 eV, so beside a steep edge they take in its tail.", "The rest of the states lies in shells that aren't named, such as most elements' outer s, or in no orbital, as between the atoms. Most metals' empty p shells aren't projected on, so their neighbours' counts and shares take in part of that weight.", "The d shell of Tb is wide enough to take in part of the neighbours' states, so its weight in the filled states and at the Fermi level can be too high.", "The remaining notes are on the crystal's structure and ground state.", "Tb is calculated as trivalent, with its 4f electrons held in the core, so their moment and levels are left out. Its PAW file is pslibrary's, regenerated with an added f projector that was set by agreement with VASP."], "caution": "The crystal's structure or ground state is in some doubt; see the notes after the results.", "structure": {"cell": {"a": 11.323, "b": 4.119, "c": 11.301}, "sites": [["Tb", "4c", 0.0598, 0.25, 0.1251], ["Tb", "4c", 0.2149, 0.25, 0.8034], ["Tb", "4c", 0.3823, 0.25, 0.0576], ["Ni", "4c", 0.1285, 0.25, 0.3652], ["Si", "4c", 0.3021, 0.25, 0.493], ["Si", "4c", 0.4741, 0.25, 0.8137]], "relaxed_in": "r²SCAN", "starting_structure": "a calculated one from the Materials Project"}, "values": {"filled_shells": {"Tb 5d": {"electrons_per_atom": 2.1, "centre_eV": -2.13, "lower_mark_eV": -6.2, "upper_mark_eV": -0.4}, "Ni 3d": {"electrons_per_atom": 8.8, "centre_eV": -2.11, "lower_mark_eV": -3.1, "upper_mark_eV": -1.0}, "Si 3p": {"electrons_per_atom": 3.2, "centre_eV": -2.24, "lower_mark_eV": -4.0, "upper_mark_eV": -0.7}}, "states_at_the_fermi_level_per_eV_per_atom": 0.39, "mean_states_per_eV_per_atom_in_ranges_from_the_fermi_level": {"−1.5 to 0 eV": 0.8, "−0.3 to 0 eV": 0.35, "0 to 0.3 eV": 0.61, "0 to 1.5 eV": 0.64}, "shares_at_the_fermi_level_percent": {"Tb 5d": 63, "Si 3p": 15, "Ni 3d": 12, "the rest": 11}, "states_at_the_fermi_level_per_eV_per_atom_of_its_element": {"Tb 5d": 0.49, "Ni 3d": 0.28, "Si 3p": 0.18}}, "ground_state": {"method": "r²SCAN", "program": "our DFT code", "energy_above_hull_meV_per_atom": 0, "magnetic_order_without_4f_moments": "ferromagnetic", "kind_of_order_is_decided_in_this_method": false}, "notes_on_the_results": {"notes": ["Within 1.5 eV of the Fermi level the density of states, per eV and atom and averaged over about 0.1 eV, is highest (1.13) at −1.25 eV. Within 1.5 eV of the Fermi level it is lowest (0.33) at −0.10 eV.", "The remaining notes are on the crystal's structure and ground state.", "The magnetic order is undecided, since a rougher run with opposed spins, which are slight within the atomic spheres, ended near or below parallel spins and wasn't followed up. DFT often gives a metal weak moments, outside its 4f shells, that the real one lacks, so this one's may not be real. In the real crystal, ordered 4f spins can induce such weak moments, and set their order."]}, "run_times": {"this_property": ["Our DFT code, r²SCAN single point with density of states (24 atoms, 144 k-points, 576-point k-mesh for the density of states, spin-polarised): 4.9 min on 16 vCPUs (AMD EPYC)."]}}